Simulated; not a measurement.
{"formula": "Mn2Pd5Sb", "space_group": "Pbam", "property": "electric field gradients and quadrupole couplings", "method": {"name": "r²SCAN", "program": "our DFT code", "known_error": "In our tests on 74 crystals, none a known magnet or with a U, 83 quadrupole couplings lay typically 10% from the measured ones, but small ones can be far off, and in four salts with nearly degenerate d orbitals Fe's Mössbauer splittings were mostly 1.6 to 3 times too large."}, "notes": ["The gradients are for atoms at rest. Vzz is the tensor's principal value of largest size. A coupling is the size of eQVzz/h, for the isotope's tabulated quadrupole moment Q (Stone, IAEA, INDC(NDS)-0833, 2021). A site's number counts its element's sites in the structure's order.", "Spin–orbit coupling is left out, which can move the gradients at and beside Sb. In our tests it moved some heavy elements' by next to nothing, and Bi's in Bi₂Se₃ by over half.", "The remaining notes are on the crystal's structure and ground state.", "r²SCAN can give a metal moments that are too large, or that the real one lacks, and can choose the wrong order."], "caution": "Some of these results are doubtful; see the notes after them.", "values": {"sites": {"Mn": {"Vzz_1e21_V_per_m2": -1.21, "asymmetry": 1.0, "isotope": "55Mn", "quadrupole_coupling_size_MHz": 9.63, "highest_NQR_line_MHz": 2.55}, "Pd1": {"Vzz_1e21_V_per_m2": 4.8, "asymmetry": 0.64, "isotope": "105Pd", "quadrupole_coupling_size_MHz": 76.7, "highest_NQR_line_MHz": 21.5}, "Pd2": {"Vzz_1e21_V_per_m2": 2.97, "asymmetry": 0.18, "isotope": "105Pd", "quadrupole_coupling_size_MHz": 47.4, "highest_NQR_line_MHz": 14.1}, "Pd3": {"Vzz_1e21_V_per_m2": -2.88, "asymmetry": 0.35, "isotope": "105Pd", "quadrupole_coupling_size_MHz": 45.9, "highest_NQR_line_MHz": 13.5}, "Sb": {"Vzz_1e21_V_per_m2": 4.18, "asymmetry": 0.04, "Vzz_axis": "towards a neighbouring Pd", "isotope": "121Sb", "quadrupole_coupling_size_MHz": 54.9, "highest_NQR_line_MHz": 16.5}}}, "structure": {"cell": {"a": 5.538, "b": 10.914, "c": 4.174}, "sites": [["Mn", "4g", 0.1843, 0.1418, 0], ["Pd", "2b", 0, 0, 0.5], ["Pd", "4g", 0.2045, 0.3867, 0], ["Pd", "4h", 0.0632, 0.7453, 0.5], ["Sb", "2d", 0, 0.5, 0.5]], "relaxed_in": "r²SCAN", "starting_structure": "a calculated one from the Alexandria database"}, "ground_state": {"method": "r²SCAN", "program": "our DFT code", "energy_above_hull_meV_per_atom": 18, "magnetic_order": "antiferromagnetic"}, "notes_on_the_results": {"notes": ["At Sb, a coarser mesh of k-points changes the gradient by 9%.", "Among the atoms of Sb, Vzz lies along 2 different directions.", "By Löwdin's projections, Sb's p orbital along the axis of Vzz holds 1.17 electrons, and the two across it 1.19 each on average. These counts move charge from anions to cations, so they compare only between sites with like neighbours, and to about 0.03 electron. In our tests an imbalance of under 0.2 electron followed the gradient poorly.", "The gradient at Pd1, Pd2 and Pd3 is what is left of large parts that cancel. In our repeats of gradients over 0.3 × 10²¹ V/m² that passed our other checks, our DFT code's and VASP's sizes differed by over a quarter at 3 of 36 sites of Pd and 12 of 55 of Pt.", "At Mn, Pd1, Pd2 and Pd3, a coarser mesh of k-points may change the gradient by up to a quarter, or by 0.04 × 10²¹ V/m² where it is small.", "The gradients are those of the magnetic state, whose order, uneven filling of the orbitals or slight distortion can give a site a gradient or an asymmetry that the structure's symmetry forbids. Where it makes a site's atoms differ, the largest is given. Vzz runs from +4.01 to +4.18 at Sb, from −1.21 to +1.16 at Mn, from +2.85 to +2.97 at Pd2 and from −2.88 to −2.75 at Pd3. An NQR line leaves out the hyperfine field of that order, which would split it.", "Where the asymmetry is near 1, Vzz's sign and axis say little."]}, "run_times": {"this_property": ["Our DFT code, r²SCAN single point with electric field gradients, 2 runs (32 atoms, spin-polarised): 2.5 min (112 k-points) and 4.8 min (192 k-points) on 16 vCPUs (Intel Xeon).", "Our DFT code, r²SCAN single point (32 atoms, 180 k-points, spin-polarised): 5.8 min on 16 vCPUs (Intel Xeon).", "Together these used 3.5 vCPU-hours."]}}